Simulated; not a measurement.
{"material": "amorphous Zr₂Al₂O₇", "defect": "Nb in place of Al", "method": "These results are calculated by density functional theory, in the hybrid HSE06 unless a key names another functional. The film is modelled by 6 periodic cells, with no surface, which were chosen from 8 for a low energy and a wide gap. First the learned potential PET-MAD-S 1.6 quenched them from the melt at about 60 K/ps, with springs to keep hot anions from pairing. r²SCAN then aged each by keeping whichever of over 100 local disturbances lowered it, and r²SCAN+rVV10 relaxed it to zero stress. Plain r²SCAN then relaxed its atoms once more. Each site is a random Al atom of a cell. The film only relaxes about the defect, and isn't melted or annealed with it, so an impurity that was there during growth may be bonded otherwise. Our plane-wave PAW DFT code relaxed each charge at fixed volume and spin, first in r²SCAN (500 eV) from distorted starts and from the neighbouring charges' structures, and then in HSE06 (450 eV) from the best of those, at Γ. Spin–orbit coupling and zero-point motion are left out. Charged cells have Kumagai and Oba's correction, and vertical levels that of Gake et al., both in our own code, with the film's dielectric constants from perturbation theory in r²SCAN, at Γ in one to three of its cells.", "known_error": "In our tests, mostly on vacancies, H and main-group guests in oxides and nitrides, a site's thermodynamic level in HSE06 moved by 0.05 eV in VASP at the same structures (root mean square), by 0.2 in a cell four times as large, and by 0.2 with 60% more starts, which moved a mean of six sites by 0.1. Most hardly moved, and a few by 1 eV or more. Those starts moved HSE06's vertical levels by 0.4 eV, and formation energies in both HSE06 and r²SCAN by 0.2, apart from two sites in Si₃N₄. Where we compared them, HSE06's gaps of such cells lay from about 1.5 eV under measured ones (SiO₂ and AlN) to about 1 over (Nb₂O₅), so whether a level near an edge is in a real film's gap isn't settled.", "check_against_measurements": "In HSE06, eleven vertical levels in amorphous oxides were 0.9 eV from measured absorption, photoemission and detrapping energies (root mean square), which misses our bar of 0.6, though an absorption also has the attraction that these leave out. The error in a change was 1.2 eV, against 2.1 for predicting none. HSE06's thermodynamic levels in two silicate glasses failed against redox potentials in melts: under 80% of pairs were in order, and changes were worse than predicting none. A melt compensates each charge and these cells don't, and the errors follow the defect's charge, by about 1 eV for each unit.", "definitions": "A level is the Fermi level at which two relaxed charges are equal in energy, whatever barrier lies between them. A vertical level keeps the atoms of its first charge, and has no attraction between electron and hole. Each method's edges are its own highest filled and lowest empty levels of the same cell with nothing added. They can be tail states, and they and the film's own traps can lie on the miscoordinated atoms that a fast quench leaves. U is the level at which a charge gains an electron less that at which it loses one. It is given only at sites where every carrier is on or beside the defect, and the spin on the Nb changes in both steps with no bond between anions made or broken, so its mean needn't be the difference of the mean levels. A carrier counts as spread if under about half of it lies in a sphere of 15 atoms' volume. So small a cell can't hold a shallow, hydrogen-like state. A state with no unpaired electron is spin-restricted. Each method has its own state of each charge, which is the lowest that it found, except that one with a spread carrier has to be 0.7 eV lower to count, and one with a carrier trapped elsewhere 0.5 eV. Charges that weren't tried can be lower, as the film itself can trap further carriers. A bond is any contact within 0.45 Å of the covalent radii's sum that no third atom bridges at over 80°. Formation energies have the Fermi level at the method's own valence edge, and exchange atoms with bcc Nb and fcc Al. They leave out what the glass itself gained, where undoing the defect shows a gain. If the Nb held all the change, its formal valence would be the charge plus 3. An atom's spin or share is that in its Voronoi cell.", "charges_tried": ["+2", "+1", "0", "−1"], "site": "4 of 6", "place_angstrom": [7.4, 5.77, 1.21], "bonds_of_the_Al_that_was_there_in_r2scan": "O at 1.70, O at 1.73, O at 1.77, O at 1.80 Å", "the_host_cells_atoms_by_number_of_bonds_in_r2scan": {"Al": {"4": 10, "5": 8, "6": 2}, "O": {"2": 2, "3": 54, "4": 13, "5": 1}, "Zr": {"5": 1, "6": 8, "7": 10, "8": 1}}, "structure_before_relaxing_made_from_the_r2scan_host": {"lattice_angstrom": [[10.825, 0.363, -0.146], [0.36, 10.8, 0.11], [-0.147, 0.114, 10.931]], "positions_angstrom": {"Al1": [8.62, 1.6, 8.9], "Al2": [7.58, 10.21, 0.3], "Al3": [9.9, 3.07, 6.56], "Al4": [7.28, 7.01, 9.49], "Al5": [2.55, 7.29, 1.94], "Al6": [4.23, 2.61, 1.33], "Al7": [0.47, 0.32, 7.69], "Al8": [0.63, 0.97, 4.49], "Al9": [3.41, 1.1, 4.15], "Al10": [5.43, 6.5, 3.53], "Al11": [4.3, 4.5, 7.26], "Al12": [2.96, 9.18, 3.81], "Al13": [6.0, 3.12, 3.83], "Al14": [-0.04, 1.85, 0.77], "Al15": [7.26, 8.46, 2.86], "Al16": [5.66, 9.37, 5.38], "Al17": [8.4, 4.58, 8.65], "Al18": [2.14, 2.72, 6.81], "Al19": [8.94, 8.15, 7.1], "O20": [10.21, 2.54, 4.97], "O21": [6.53, 9.32, 1.5], "O22": [3.67, 8.76, 9.24], "O23": [0.43, 10.71, 1.55], "O24": [4.21, 10.71, 0.08], "O25": [4.81, 0.51, 8.17], "O26": [4.79, 2.16, 4.75], "O27": [2.15, 1.82, 5.27], "O28": [8.53, 4.0, 7.0], "O29": [3.69, 6.69, 3.3], "O30": [4.61, 6.11, 6.29], "O31": [0.76, 6.1, 5.64], "O32": [2.18, 10.78, 3.63], "O33": [6.29, 4.76, 0.22], "O34": [-0.23, 4.74, 3.29], "O35": [3.4, 4.2, 1.33], "O36": [8.05, 9.9, 3.7], "O37": [4.32, 10.17, 4.61], "O38": [8.63, 4.89, 4.64], "O39": [10.26, 11.22, 3.91], "O40": [4.17, 5.38, 8.77], "O41": [3.5, 7.03, 0.4], "O42": [6.34, 9.62, 10.0], "O43": [1.32, 6.0, 1.52], "O44": [7.97, 8.26, 8.53], "O45": [9.11, 2.29, 1.45], "O46": [7.23, 1.41, 7.67], "O47": [8.36, 7.0, 5.92], "O48": [5.66, 8.69, 7.03], "O49": [9.15, 9.68, 1.04], "O50": [2.59, 8.17, 5.22], "O51": [3.8, 2.76, 7.63], "O52": [1.46, 5.86, 9.66], "O53": [1.82, 1.6, 0.18], "O54": [6.36, 6.85, 2.08], "O55": [3.65, 8.99, 2.11], "O56": [10.57, 7.65, 7.48], "O57": [10.7, 8.15, 10.39], "O58": [1.82, 1.35, 8.07], "O59": [0.53, 3.49, 7.22], "O60": [8.59, 10.71, 9.57], "O61": [8.31, 6.47, 10.85], "O62": [1.35, 8.34, 2.83], "O63": [5.57, 7.18, 9.95], "O64": [4.28, 2.88, 10.47], "O65": [8.04, 4.44, 2.07], "O66": [5.87, 3.84, 6.74], "O67": [10.41, 8.63, 4.76], "O68": [6.79, 1.08, 0.3], "O69": [8.05, 3.19, 9.64], "O70": [8.78, 9.86, 6.69], "O71": [3.44, 1.49, 2.39], "O72": [2.33, 7.25, 7.62], "O73": [7.53, 2.31, 4.31], "O74": [1.0, 10.54, 6.13], "O75": [5.95, 4.93, 4.22], "O76": [0.12, 3.72, 0.63], "O77": [2.59, 4.58, 6.71], "O78": [10.08, 1.5, 10.01], "O79": [9.78, 1.59, 7.48], "O80": [2.48, 4.45, 4.0], "O81": [8.9, 7.62, 2.83], "O82": [6.11, 8.03, 4.27], "O83": [0.55, 2.24, 2.78], "O84": [1.88, 9.37, 0.04], "O85": [9.94, 5.39, 8.88], "O86": [7.17, 5.76, 8.25], "O87": [0.75, 9.53, 8.53], "O88": [5.77, 2.88, 2.13], "O89": [6.55, 10.82, 5.9], "Zr90": [4.49, 7.41, 8.03], "Zr91": [0.79, 5.48, 7.75], "Zr92": [1.76, 7.99, 9.61], "Zr93": [8.18, 0.37, 4.97], "Zr94": [7.35, 2.85, 0.66], "Zr95": [2.52, 10.81, 1.46], "Zr96": [4.41, 5.19, -0.19], "Zr97": [9.41, 3.4, 3.21], "Zr98": [10.46, 10.26, 10.58], "Zr99": [5.48, 1.82, 6.74], "Zr100": [9.79, 6.57, 4.32], "Zr101": [1.53, 4.06, 2.33], "Zr102": [7.21, 5.27, 6.0], "Zr103": [2.76, 5.99, 5.14], "Zr104": [10.26, 9.55, 2.82], "Zr105": [10.56, 6.12, 10.76], "Zr106": [4.77, 8.91, 11.19], "Zr107": [3.39, 1.39, 9.45], "Zr108": [0.95, 8.51, 6.37], "Zr109": [7.04, 10.16, 8.16], "Nb110": [7.4, 5.77, 1.21]}}, "gap_in_hse06_ev": 5.17, "gap_in_r2scan_ev": 4.0, "levels": [{"charges": "+2/+1", "above_valence_edge_in_hse06_ev": 3.3, "below_conduction_edge_in_hse06_ev": 1.87, "above_valence_edge_in_r2scan_ev": 2.63}, {"charges": "+1/0", "above_valence_edge_in_hse06_ev": 4.06, "below_conduction_edge_in_hse06_ev": 1.11, "above_valence_edge_in_r2scan_ev": 3.29}, {"charges": "0/−1", "above_valence_edge_in_hse06_ev": 4.67, "below_conduction_edge_in_hse06_ev": 0.51, "above_valence_edge_in_r2scan_ev": 3.84}], "vertical_levels": [{"from_charge": "+2", "to_charge": "+1", "above_valence_edge_in_hse06_ev": 4.47, "below_conduction_edge_in_hse06_ev": 0.7}, {"from_charge": "+1", "to_charge": "+2", "above_valence_edge_in_hse06_ev": 2.07, "below_conduction_edge_in_hse06_ev": 3.11}, {"from_charge": "+1", "to_charge": "0", "above_valence_edge_in_hse06_ev": 5.1, "below_conduction_edge_in_hse06_ev": 0.07}, {"from_charge": "0", "to_charge": "+1", "above_valence_edge_in_hse06_ev": 2.86, "below_conduction_edge_in_hse06_ev": 2.32}, {"from_charge": "−1", "to_charge": "0", "above_valence_edge_in_hse06_ev": 3.05, "below_conduction_edge_in_hse06_ev": 2.12}], "u_by_charge_in_hse06_ev": {"+1": 0.76, "0": 0.61}, "gained_by_the_glass_itself_in_r2scan_ev": 0.07, "states_in_hse06": [{"charge": "+2", "unpaired_electrons": 0, "lowest_of_the_charges_tried_at_fermi_levels": "below 3.30 eV", "formation_energy_in_r2scan_ev": -2.55, "correction_included_in_hse06_ev": 0.8, "bonds_of_the_added_Nb": "O at 1.77, O at 1.88, O at 1.92, O at 2.01, O at 2.02 Å", "unpaired_electrons_tried_in_either_method": [0], "starts": {"HSE06": 1, "r²SCAN": 8}, "largest_force_ev_per_angstrom": 0.024, "relaxed_positions_of_atoms_that_moved_over_0.15_angstrom": {"Al10": [5.26, 6.49, 3.58], "Al15": [7.25, 8.63, 3.0], "O20": [10.4, 2.67, 5.0], "O21": [6.61, 9.03, 1.44], "O29": [3.55, 6.8, 3.4], "O33": [6.48, 4.74, 0.12], "O39": [10.23, 11.41, 3.98], "O50": [2.44, 8.18, 5.21], "O54": [5.69, 6.45, 1.85], "O62": [1.37, 8.47, 2.74], "O67": [10.38, 8.56, 4.55], "O68": [6.85, 0.95, 0.5], "O81": [8.29, 7.16, 2.78], "Zr96": [4.54, 5.27, -0.1], "Zr104": [10.38, 9.82, 2.81], "Nb110": [7.45, 5.94, 1.42]}}, {"charge": "+1", "unpaired_electrons": 1, "carriers": "on or beside the defect", "lowest_of_the_charges_tried_at_fermi_levels": "above 3.30 eV and below 4.06 eV", "formation_energy_in_r2scan_ev": 0.08, "correction_included_in_hse06_ev": 0.29, "bonds_of_the_added_Nb": "O at 1.85, O at 1.94, O at 1.97, O at 2.09, O at 2.13 Å", "atoms_with_most_spin": [{"atom": "Nb110", "spin": 0.74}], "unpaired_electrons_tried_in_either_method": [1], "starts": {"HSE06": 1, "r²SCAN": 11}, "largest_force_ev_per_angstrom": 0.026, "relaxed_positions_of_atoms_that_moved_over_0.15_angstrom": {"Al10": [5.27, 6.48, 3.5], "Al15": [7.29, 8.6, 2.99], "O20": [10.34, 2.64, 5.0], "O21": [6.63, 9.03, 1.44], "O29": [3.55, 6.8, 3.39], "O33": [6.5, 4.69, 0.06], "O34": [-0.34, 4.78, 3.17], "O39": [10.23, 11.4, 3.94], "O45": [9.19, 2.43, 1.39], "O54": [5.65, 6.38, 1.78], "O61": [8.41, 6.6, 10.81], "O62": [1.37, 8.46, 2.74], "O65": [7.87, 4.31, 2.28], "O67": [10.39, 8.58, 4.58], "O68": [6.89, 0.96, 0.53], "O81": [8.41, 7.22, 2.83], "Zr96": [4.59, 5.28, -0.03], "Zr104": [10.37, 9.8, 2.81], "Nb110": [7.53, 5.91, 1.41]}}, {"charge": "0", "unpaired_electrons": 2, "carriers": "on or beside the defect", "lowest_of_the_charges_tried_at_fermi_levels": "above 4.06 eV and below 4.67 eV", "formation_energy_in_r2scan_ev": 3.37, "bonds_of_the_added_Nb": "O at 1.93, O at 2.02, O at 2.04, O at 2.18, O at 2.27 Å", "atoms_with_most_spin": [{"atom": "Nb110", "spin": 1.44}], "other_minima": [{"uncorrected_energy_over_this_in_hse06_ev": 0.41, "unpaired_electrons": 0}], "unpaired_electrons_tried_in_either_method": [0, 2], "starts": {"HSE06": 2, "r²SCAN": 19}, "largest_force_ev_per_angstrom": 0.025, "relaxed_positions_of_atoms_that_moved_over_0.15_angstrom": {"Al10": [5.26, 6.5, 3.45], "Al14": [0.02, 1.9, 0.64], "Al15": [7.33, 8.62, 2.99], "O21": [6.64, 9.02, 1.44], "O29": [3.54, 6.84, 3.41], "O33": [6.46, 4.67, 0.06], "O41": [3.38, 7.12, 0.31], "O45": [9.23, 2.41, 1.37], "O54": [5.53, 6.43, 1.71], "O61": [8.47, 6.54, 10.79], "O65": [7.88, 4.25, 2.25], "O68": [6.89, 0.99, 0.54], "O81": [8.61, 7.39, 2.84], "Zr96": [4.6, 5.29, -0.02], "Zr104": [10.33, 9.75, 2.82], "Nb110": [7.48, 5.97, 1.48]}}, {"charge": "−1", "unpaired_electrons": 1, "carriers": "on or beside the defect", "lowest_of_the_charges_tried_at_fermi_levels": "above 4.67 eV", "formation_energy_in_r2scan_ev": 7.21, "correction_included_in_hse06_ev": -0.1, "bonds_of_the_added_Nb": "O at 1.92, O at 2.05, O at 2.05, O at 2.23, O at 2.46, Al at 2.75 Å", "atoms_with_most_spin": [{"atom": "Nb110", "spin": 0.81}], "other_minima": [{"uncorrected_energy_over_this_in_hse06_ev": 0.08, "unpaired_electrons": 3, "carriers": "some trapped elsewhere in the film"}], "unpaired_electrons_tried_in_either_method": [1, 3], "starts": {"HSE06": 2, "r²SCAN": 19}, "largest_force_ev_per_angstrom": 0.035, "relaxed_positions_of_atoms_that_moved_over_0.15_angstrom": {"Al10": [5.43, 6.54, 3.38], "Al15": [7.32, 8.39, 3.0], "O21": [6.64, 8.99, 1.45], "O29": [3.62, 6.82, 3.4], "O33": [6.49, 4.7, 0.03], "O41": [3.35, 7.13, 0.29], "O54": [5.41, 6.35, 1.6], "O61": [8.47, 6.62, 10.82], "O65": [7.92, 4.35, 2.19], "O68": [6.89, 1.02, 0.51], "Zr96": [4.6, 5.26, -0.02], "Nb110": [7.45, 6.08, 1.51]}}]}